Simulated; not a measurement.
{"formula": "Tl2CdSnSe4", "space_group": "I-42m", "property": "relaxed structure and ground state", "method": {"name": "vdW-DF-cx", "program": "VASP 6.6.1", "in_general": "The crystal is relaxed with density functional theory in VASP, a plane-wave PAW code, using vdW-DF-cx, a nonlocal van der Waals functional, with spin. DFT starts from a learned potential's guess (PET-MAD or PET-OMat) where that lies near the starting structure, and from the starting structure too where the guess goes far. A few collinear magnetic orders are tried wherever a moment survives, and the relaxation keeps the starting symmetry unless such an order lowers it. All this is at 0 K, for perfectly ordered crystals, without zero-point energy, spin–orbit coupling or a Hubbard U. VASP gives the energies, forces and stresses, and our own optimiser moves the atoms and the cell, with the stress corrected for the finite cutoff.", "caveats": ["Spin–orbit coupling, which is left out, may narrow or close this gap. In our tests on 202 insulators with thallium, pooled over methods from PBE and r²SCAN to hybrids and G₀W₀, it took 0.15 eV off the gap in the median, and up to 1.0."]}, "structure": {"cell": {"a": 7.97, "c": 6.861}, "sites": [["Tl", "4c", 0, 0.5, 0], ["Cd", "2a", 0, 0, 0], ["Sn", "2b", 0, 0, 0.5], ["Se", "8i", 0.1776, 0.1776, 0.2635]], "relaxed_in": "vdW-DF-cx", "starting_structure": "a calculated one, made by putting other elements into a structure from the Materials Project or the Crystallography Open Database and relaxing it with the learned potential PET-OMat", "before_relaxation": {"space_group": "I-42m", "cell": {"a": 8.253, "c": 7.038}, "sites": [["Tl", "4c", 0, 0.5, 0], ["Cd", "2a", 0, 0, 0], ["Sn", "2b", 0, 0, 0.5], ["Se", "8i", 0.1704, 0.1704, 0.2661]]}}, "values": {"volume_Å3_per_atom": 27.24, "density_g_per_cm3": 7.28, "formation_energy_eV_per_atom": -0.434, "band_gap_eV": 0.48, "least_direct_gap_eV": 0.48, "magnetic_order": "none"}, "notes_on_the_results": {"notes": ["Relaxed Tl₂CdSnSe₄: space group I-42m, 8 atoms in the primitive cell, 27.24 Å³ per atom, 7.28 g/cm³", "Neighbours: Tl has 8 Se (4 at 3.35 and 4 at 3.45 Å) and 2 Tl at 3.43 Å. Cd has 4 Se at 2.70 Å [CdSe₄ tetrahedron, angles 96 to 117°]. Sn has 4 Se at 2.58 Å [SnSe₄ tetrahedron, angles 102 to 113°]. Se has 1 Sn at 2.58 Å, 1 Cd at 2.70 Å (Sn–Se–Cd 81°) and 4 Tl (2 at 3.35 and 2 at 3.45 Å). The shortest Cd–Sn distance is 3.43 Å, Tl–Cd 3.98 Å and Tl–Sn 3.98 Å.", "Formation energy: −0.434 eV per atom, from hcp Tl (space group P6_3/mmc), hcp Cd (space group P6_3/mmc), white Sn (space group I4_1/amd; vdW-DF-cx puts this form 56 meV per atom lower than grey Sn) and trigonal Se (space group P3_121).", "Magnetism: no moments survive from a start with parallel spins.", "Band gap (vdW-DF-cx): 0.48 eV, direct, at the zone-boundary point k = (1, 0, 0). Spin–orbit coupling, which is left out, may narrow or close this gap. In our tests on 202 insulators with thallium, pooled over methods from PBE and r²SCAN to hybrids and G₀W₀, it took 0.15 eV off the gap in the median, and up to 1.0. Here k is in the reciprocal axes of the conventional cell."]}, "run_times": {"this_calculation": ["The learned potential PET-MAD, first guess at the structure, which DFT may not use (8 atoms): 13 s on 4 vCPUs (AMD EPYC).", "VASP, vdW-DF-cx single point (8 atoms, 3×3×3 k-mesh, spin-polarised, light settings): 39 s on 16 vCPUs (AMD EPYC).", "The learned potential PET-OMat, finite-difference Hessian to precondition DFT's relaxation, 2 runs (8 atoms): 7 s each on 4 vCPUs (Intel Xeon).", "VASP, vdW-DF-cx relaxation, 2 runs (8 atoms): 2.0 min (5×5×5 k-mesh, 3 steps) and 2.8 min (3×3×3 k-mesh, 4 steps) on 16 vCPUs.", "VASP, vdW-DF-cx single point with band energies (8 atoms, 5×5×5 k-mesh, bands at 63 k-points): 89 s on 16 vCPUs (Intel Xeon).", "Together these used 1.9 vCPU-hours."]}}